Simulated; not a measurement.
{"material": "amorphous Si₀.₉Ge₀.₁O₂ on Si", "family": "amorphous insulators on silicon, germanium and other cubic channels", "design": {"channel": "Si", "host": "Si", "guest": "Ge", "share": 0.1, "nitrogen": 0}, "what": "one cell of amorphous Si₀.₉Ge₀.₁O₂", "formula": "Ge4O78Si35", "method": "Quenched from the melt with the learned potential PET-MAD, which also gave the vibrations, and relaxed with its cell in r²SCAN (our DFT code). The gap with vibrations is from one snapshot, so its difference from the gap at rest is noisy. A gap is at Γ. It passes over one filled level for every 20 anions, and up to as many empty ones that are spread over fewer than ten atoms. The optical permittivity is from r²SCAN in VASP.", "check_against_measurements": {"summary": "This method failed its check, against internal photoemission from one group on 12 channels and photoemission from seven groups on silicon. Between channels, a change in the insulator's conduction edge over the channel's valence edge was 0.68 eV off (root mean square), where 0.5 was allowed and predicting no change gives 0.70. A change of insulator was 0.69 eV off for electrons, against 0.64, and 0.87 for holes, against 0.92. Without silica, both were about twice as far off as predicting no change. Against internal photoemission, the conduction edges of insulators other than silica lay 0.5 eV too low on silicon, on average, and 0.5 eV too high on germanium. Barriers for holes were 0.7 eV too high on average, and Al₂O₃'s and HfO₂'s on silicon 0.9 to 2.3 eV too high. Nine of the alloy channels weren't compared, SiGe among them. The channel's gap, which the barrier for electrons subtracts, is unchecked, as are the density, the permittivity and the bonds.", "properties": {}}, "caveats": ["By our own rule, a cell is partly crystallised if its cations' strongest Bragg peak is over half a perfect crystal's. Glassy ones have 0.15 to 0.4 of it, and some lie between.", "The hybrid's gaps of these glasses can miss those of real films by about 2 eV either way. Silica's is 9.9 eV against a measured 8.9 (Afanas'ev and Stesmans, 2000)."], "quench_ps": 13.8, "partly_crystallised": false, "density_g_cm3": 2.464, "optical_permittivity_zz": 2.214, "gap_ev": {"r2scan": 5.217, "hse06": 6.432, "dielectric_dependent_pbe0": 9.408, "dielectric_dependent_pbe0_with_vibrations": 9.111}, "cations": {"Ge": {"anions_around": 4.25, "median_bond_angstrom": 1.749}, "Si": {"anions_around": 4.0, "median_bond_angstrom": 1.62}}, "largest_force_left_ev_angstrom": 0.041, "structure_from_learned_potential": {"lattice_angstrom": [[11.943, 0.0, 0.0], [0.0, 11.943, 0.0], [0.0, 0.0, 11.943]], "sites_fractional": [["O", 0.9895, 0.1196, 0.9274], ["O", 0.4052, 0.0283, 0.7231], ["O", 0.1659, 0.006, 0.9964], ["O", 0.9528, 0.4935, 0.2695], ["O", 0.8744, 0.5387, 0.6784], ["O", 0.6054, 0.1059, 0.292], ["O", 0.0761, 0.8162, 0.0639], ["Si", 0.3441, 0.3673, 0.8474], ["O", 0.6562, 0.345, 0.2615], ["O", 0.9749, 0.8874, 0.2814], ["O", 0.5439, 0.193, 0.6602], ["O", 0.3058, 0.7294, 0.4383], ["O", 0.5507, 0.1, 0.8634], ["O", 0.2716, 0.6489, 0.6382], ["Si", 0.2926, 0.6802, 0.0752], ["O", 0.3874, 0.6045, 0.023], ["Si", 0.336, 0.5274, 0.6439], ["Si", 0.318, 0.7585, 0.572], ["O", 0.8218, 0.6455, 0.3664], ["O", 0.4437, 0.8106, 0.6101], ["O", 0.0087, 0.0599, 0.1414], ["Si", 0.3695, 0.1171, 0.4631], ["O", 0.7828, 0.7926, 0.55], ["Si", 0.6571, 0.65, 0.0923], ["Si", 0.9172, 0.9882, 0.2107], ["O", 0.7077, 0.5414, 0.159], ["Si", 0.7773, 0.8698, 0.018], ["O", 0.9091, 0.9756, 0.5129], ["O", 0.7695, 0.1035, 0.8911], ["Si", 0.1724, 0.0547, 0.4247], ["Si", 0.1916, 0.3421, 0.0564], ["Si", 0.9855, 0.4884, 0.1376], ["O", 0.1491, 0.9232, 0.4182], ["O", 0.9104, 0.158, 0.7266], ["O", 0.4371, 0.0411, 0.1503], ["O", 0.2435, 0.1201, 0.522], ["Ge", 0.7177, 0.7057, 0.4518], ["O", 0.3019, 0.4474, 0.7461], ["O", 0.5947, 0.5984, 0.9816], ["O", 0.5724, 0.4004, 0.5855], ["Si", 0.0563, 0.8329, 0.3737], ["O", 0.8079, 0.5024, 0.8934], ["Si", 0.5878, 0.5297, 0.6193], ["O", 0.235, 0.3606, 0.9287], ["O", 0.8999, 0.4081, 0.0736], ["Ge", 0.3529, 0.9653, 0.2393], ["O", 0.8234, 0.448, 0.4672], ["O", 0.9943, 0.784, 0.4832], ["O", 0.4336, 0.8562, 0.2924], ["Si", 0.6525, 0.0622, 0.9427], ["Si", 0.2922, 0.4448, 0.4022], ["Si", 0.6461, 0.4167, 0.1487], ["Ge", 0.9108, 0.7808, 0.8195], ["O", 0.2087, 0.5445, 0.3669], ["O", 0.1368, 0.2181, 0.062], ["O", 0.1194, 0.7314, 0.3146], ["O", 0.6529, 0.2409, 0.4608], ["Si", 0.3897, 0.9387, 0.6221], ["O", 0.4513, 0.4305, 0.9042], ["O", 0.0198, 0.7021, 0.8797], ["Si", 0.9056, 0.849, 0.5628], ["Si", 0.3614, 0.3435, 0.2491], ["O", 0.0548, 0.1139, 0.4038], ["O", 0.4592, 0.2545, 0.2366], ["O", 0.5652, 0.7105, 0.1743], ["O", 0.2981, 0.6765, 0.2113], ["Si", 0.5619, 0.8167, 0.2585], ["Si", 0.7845, 0.5661, 0.7768], ["O", 0.3044, 0.3538, 0.1284], ["O", 0.7494, 0.7423, 0.0559], ["O", 0.4441, 0.2217, 0.4422], ["O", 0.8626, 0.2968, 0.8901], ["O", 0.615, 0.9202, 0.1898], ["Si", 0.8833, 0.1675, 0.8595], ["O", 0.2981, 0.0644, 0.3445], ["Si", 0.1888, 0.8924, 0.0663], ["O", 0.9556, 0.3474, 0.6204], ["Si", 0.0587, 0.6911, 0.01], ["O", 0.2567, 0.3249, 0.3437], ["O", 0.2199, 0.9311, 0.1942], ["Si", 0.8143, 0.3921, 0.9715], ["O", 0.6292, 0.11, 0.068], ["O", 0.8767, 0.8752, 0.9247], ["O", 0.864, 0.0665, 0.3099], ["O", 0.3128, 0.451, 0.5341], ["O", 0.5166, 0.4457, 0.1141], ["Si", 0.4863, 0.5167, 0.0021], ["O", 0.7926, 0.6992, 0.7993], ["O", 0.6676, 0.9275, 0.9605], ["Si", 0.8712, 0.2404, 0.6259], ["O", 0.6369, 0.6066, 0.5195], ["Si", 0.2383, 0.6711, 0.3336], ["O", 0.8266, 0.9404, 0.1236], ["O", 0.1063, 0.4324, 0.1113], ["O", 0.9771, 0.6145, 0.0858], ["O", 0.3851, 0.2422, 0.8065], ["O", 0.8743, 0.1844, 0.5036], ["O", 0.2626, 0.8816, 0.6091], ["Si", 0.5737, 0.0494, 0.175], ["Si", 0.4707, 0.1439, 0.7632], ["Si", 0.9145, 0.4664, 0.5716], ["Si", 0.8982, 0.5337, 0.386], ["O", 0.63, 0.7892, 0.3715], ["Ge", 0.5712, 0.2422, 0.3378], ["O", 0.4635, 0.57, 0.6508], ["O", 0.698, 0.36, 0.0337], ["O", 0.2954, 0.8126, 0.0335], ["O", 0.4037, 0.4556, 0.3205], ["O", 0.7445, 0.2798, 0.6531], ["O", 0.1796, 0.6317, 0.0182], ["Si", 0.9223, 0.0836, 0.4316], ["Si", 0.0742, 0.1031, 0.0306], ["O", 0.9949, 0.5408, 0.4876], ["O", 0.4315, 0.0074, 0.5111], ["Si", 0.6248, 0.2763, 0.5871], ["O", 0.9444, 0.8464, 0.6934], ["O", 0.6618, 0.5369, 0.7317]]}, "structure_after_r2scan": {"lattice_angstrom": [[12.184, -0.13, 0.123], [-0.13, 11.93, 0.026], [0.123, 0.026, 11.69]], "sites_fractional": [["O", 0.9886, 0.1111, 0.9222], ["O", 0.4098, 0.0224, 0.7266], ["O", 0.1685, 0.0056, 0.9887], ["O", 0.9608, 0.4998, 0.2711], ["O", 0.8676, 0.5484, 0.6801], ["O", 0.5938, 0.1037, 0.2977], ["O", 0.0841, 0.8134, 0.0602], ["Si", 0.3483, 0.3608, 0.8439], ["O", 0.6443, 0.347, 0.2663], ["O", 0.9733, 0.8866, 0.2852], ["O", 0.5517, 0.1889, 0.6663], ["O", 0.2974, 0.7271, 0.4367], ["O", 0.5533, 0.0925, 0.8687], ["O", 0.2786, 0.6448, 0.6433], ["Si", 0.2909, 0.6807, 0.065], ["O", 0.3854, 0.6013, 0.0221], ["Si", 0.3436, 0.5258, 0.6399], ["Si", 0.317, 0.7564, 0.5717], ["O", 0.8256, 0.6524, 0.3642], ["O", 0.4417, 0.81, 0.602], ["O", 0.0118, 0.0505, 0.1377], ["Si", 0.3658, 0.1191, 0.4637], ["O", 0.7801, 0.803, 0.5466], ["Si", 0.6492, 0.6501, 0.0955], ["Si", 0.9181, 0.9863, 0.2132], ["O", 0.6972, 0.5417, 0.1619], ["Si", 0.7761, 0.8688, 0.0259], ["O", 0.9109, 0.9861, 0.5177], ["O", 0.7707, 0.1017, 0.8862], ["Si", 0.1733, 0.0566, 0.424], ["Si", 0.1897, 0.3374, 0.0516], ["Si", 0.9901, 0.4877, 0.136], ["O", 0.1483, 0.9251, 0.418], ["O", 0.9134, 0.1637, 0.7234], ["O", 0.4407, 0.0361, 0.1451], ["O", 0.242, 0.1197, 0.5245], ["Ge", 0.7203, 0.7087, 0.4508], ["O", 0.3108, 0.4352, 0.7365], ["O", 0.5908, 0.6007, 0.9804], ["O", 0.5783, 0.3982, 0.5927], ["Si", 0.0545, 0.8344, 0.3768], ["O", 0.8077, 0.4978, 0.8966], ["Si", 0.5918, 0.5286, 0.6237], ["O", 0.2366, 0.3564, 0.922], ["O", 0.8975, 0.4094, 0.0816], ["Ge", 0.3546, 0.9629, 0.2385], ["O", 0.8282, 0.4533, 0.4673], ["O", 0.9907, 0.7911, 0.4909], ["O", 0.4309, 0.8553, 0.2972], ["Si", 0.6566, 0.0587, 0.9437], ["Si", 0.2896, 0.4471, 0.393], ["Si", 0.6391, 0.4159, 0.1493], ["Ge", 0.9077, 0.7822, 0.8249], ["O", 0.2028, 0.5413, 0.3606], ["O", 0.131, 0.2149, 0.0563], ["O", 0.113, 0.7302, 0.3189], ["O", 0.6508, 0.2376, 0.4621], ["Si", 0.3896, 0.9362, 0.6219], ["O", 0.4506, 0.431, 0.8986], ["O", 0.0195, 0.7055, 0.8719], ["Si", 0.901, 0.8584, 0.5656], ["Si", 0.3598, 0.3393, 0.2436], ["O", 0.0605, 0.1172, 0.4014], ["O", 0.4544, 0.2507, 0.2373], ["O", 0.5558, 0.7085, 0.1766], ["O", 0.2866, 0.681, 0.2043], ["Si", 0.5564, 0.8144, 0.2629], ["Si", 0.7799, 0.5682, 0.7839], ["O", 0.3005, 0.3431, 0.123], ["O", 0.7446, 0.7416, 0.0647], ["O", 0.4412, 0.2259, 0.4492], ["O", 0.8686, 0.2928, 0.8995], ["O", 0.6123, 0.9183, 0.1932], ["Si", 0.8858, 0.1657, 0.8595], ["O", 0.2989, 0.066, 0.342], ["Si", 0.1943, 0.8922, 0.0592], ["O", 0.955, 0.3597, 0.6257], ["Si", 0.0644, 0.6908, 0.0011], ["O", 0.2575, 0.3221, 0.3438], ["O", 0.2252, 0.9299, 0.1895], ["Si", 0.8158, 0.3887, 0.9777], ["O", 0.6359, 0.1083, 0.0713], ["O", 0.8795, 0.8731, 0.9358], ["O", 0.8707, 0.0713, 0.3101], ["O", 0.3197, 0.4584, 0.5239], ["O", 0.5139, 0.4402, 0.1088], ["Si", 0.4838, 0.5166, 0.999], ["O", 0.7896, 0.7003, 0.8119], ["O", 0.6721, 0.9246, 0.963], ["Si", 0.8746, 0.2489, 0.6251], ["O", 0.6481, 0.6036, 0.5228], ["Si", 0.2294, 0.6709, 0.331], ["O", 0.8221, 0.94, 0.1334], ["O", 0.1064, 0.4289, 0.1055], ["O", 0.9847, 0.612, 0.0797], ["O", 0.3909, 0.2346, 0.8118], ["O", 0.884, 0.1975, 0.4986], ["O", 0.2641, 0.8777, 0.614], ["Si", 0.5728, 0.0466, 0.177], ["Si", 0.4756, 0.1375, 0.7687], ["Si", 0.9137, 0.4766, 0.5744], ["Si", 0.9015, 0.5431, 0.386], ["O", 0.6258, 0.784, 0.3742], ["Ge", 0.5637, 0.2408, 0.3424], ["O", 0.4688, 0.5698, 0.6471], ["O", 0.699, 0.3562, 0.0386], ["O", 0.2979, 0.8135, 0.0218], ["O", 0.3961, 0.4597, 0.3043], ["O", 0.749, 0.2821, 0.6536], ["O", 0.1829, 0.6322, 0.0013], ["Si", 0.9286, 0.0919, 0.4317], ["Si", 0.0744, 0.0969, 0.0237], ["O", 0.9932, 0.5552, 0.4903], ["O", 0.4265, 0.0098, 0.5092], ["Si", 0.6303, 0.2751, 0.5912], ["O", 0.9334, 0.8563, 0.6991], ["O", 0.6587, 0.539, 0.7409]]}, "run_times": ["r²SCAN and HSE06 on the channel's crystal in our DFT code (8 atoms): 26 s on 16 vCPUs (Intel Xeon).", "melt, quench and vibrations of the glass with PET-MAD, 6 runs (117 atoms): 914 to 1,904 s each on 4 vCPUs (AMD EPYC, Intel Xeon).", "r²SCAN relaxation of the glass in our DFT code, 6 runs (117 atoms): 102 to 720 s each on 16 vCPUs (AMD EPYC, Intel Xeon).", "levels of the glass in our DFT code, once with HSE06 and twice with dielectric-dependent PBE0, 6 runs (117 atoms): 226 to 558 s each on 16 vCPUs (AMD EPYC, Intel Xeon).", "melt and quench of the insulator on the channel with PET-MAD, 10 runs (230 atoms): 551 to 1,317 s each on 16 vCPUs (AMD EPYC, Intel Xeon).", "r²SCAN relaxation of the stack in our DFT code, 10 runs (230 atoms): 90 to 195 s each on 16 vCPUs (AMD EPYC, Intel Xeon)."]}